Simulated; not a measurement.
{"formula": "AmIrH6", "space_group": "R-3m", "property": "relaxed structure and formation energy", "method": {"name": "r²SCAN", "program": "dft", "known_error": "On compounds of Pa to Cm in our tests, with or without rVV10, it missed over 50 measured formation enthalpies by 0.07 to 0.08 eV per atom and 147 volumes by 2.2% on average."}, "notes": ["DFT took every step of the relaxation. No distortion of lower symmetry was looked for, except any that an order of spins or orbitals brings, so the crystal may be unstable against one.", "The values with spin–orbit coupling rest on a further run, with no atom moved and the spins started along c. All the others leave it out. With Pa to Cm we haven't tested the coupling's effect on the formation energy against measurement, and it can differ much between functionals and between programs.", "The hull is built from a list of measured and predicted phases of these elements, in the same method. Most of those were relaxed by a learned potential and then loosely by DFT, which in a few left the potential's cell as it was.", "In our tests the cohesive energies of 22 transition metals missed by 0.4 eV per atom on average, and a compound carries its elements' errors in proportion.", "In our tests the cohesive energies of Th to Cm missed by up to 1 eV per atom.", "The density takes Am's mass number as 243.", "The states at the Fermi level are averaged over about 0.1 eV.", "The formation energy leaves out zero-point energy, which matters with so much hydrogen.", "Our list of phases has no other structure of this formula, so none was compared.", "Nearly all the compounds of Am from which the hull is built are copies of like elements' compounds, so a missing competing phase is likelier than usual.", "A partly filled 5f shell has several states in r²SCAN, and a calculation can end in one that is up to 0.1 eV per atom above the lowest, with another gap and another ranking of the magnetic orders. In our tests, r²SCAN's volumes for metals with moments on americium ran from 4 to 15% too large. In our tests against measurement, r²SCAN bound trivalent americium too weakly, by about 0.8 eV for each Am atom, and tetravalent by 0.4. So it can make americium divalent where it really isn't.", "The moments on americium are the spins alone, without the orbital moment. In trivalent americium, the usual kind, the orbital moment cancels the spin, so americium may really have no moment.", "Americium has no stable isotope, so this crystal is radioactive.", "DFT can miss strong correlation in the 5f bands of americium, so the real states at the Fermi level may be quite different.", "r²SCAN can give a metal moments that are too large, or that the real one lacks, and can choose the wrong order."], "caution": "Some of these results are doubtful; see the notes after them.", "structure": {"cell": {"a": 4.567, "c": 11.676}, "sites": [["Am", "3a", 0, 0, 0], ["Ir", "3b", 0, 0, 0.5], ["H", "18h", 0.1589, 0.8411, 0.2445]], "relaxed_in": "r²SCAN", "before_relaxation": {"source": "a guess, made by putting other elements into another crystal's structure, with its cell estimated from like compounds, by learned potentials and a fit to DFT's volumes", "space_group": "R-3m", "cell": {"a": 4.515, "c": 12.004}, "sites": [["Am", "3a", 0, 0, 0], ["Ir", "3b", 0, 0, 0.5], ["H", "18h", 0.157, 0.843, 0.2446]]}}, "values": {"formation_energy_eV_per_atom": -0.398, "energy_above_hull_meV_per_atom": 3, "cohesive_energy_eV_per_atom": 3.33, "band_gap_eV": 0.0, "states_at_fermi_level_per_eV_per_atom": 0.4, "unenhanced_sommerfeld_coefficient_mJ_per_K2_per_mol_of_atoms": 0.94, "density_g_per_cm3": 10.42, "volume_Å3_per_atom": 8.79, "magnetic_order": "ferromagnetic", "kind_of_order_is_decided_in_this_method": true, "net_moment_μB_per_formula_unit": 6.0, "formation_energy_with_spin_orbit_eV_per_atom": -0.412, "band_gap_with_spin_orbit_eV": 0.0, "states_at_fermi_level_with_spin_orbit_per_eV_per_atom": 0.64, "dimensions_of_bonding": 3, "is_polar": false, "nearest_neighbours_Å": {"Ir–H": 1.65, "Am–H": 2.51}, "neighbours": {"Am": "12 H at 2.51 Å and 6 Ir at 3.28 Å", "Ir": "6 H at 1.65 Å and 6 Am at 3.28 Å [IrH₆ octahedron]", "H": "1 Ir at 1.65 Å and 2 Am at 2.51 Å"}, "lowest_mixture_of_other_formulas": [{"formula": "AmIrH5", "space_group": "C2/c", "share_of_atoms": 0.875, "formation_energy_eV_per_atom": -0.458, "structure_is_by_analogy": true}, {"formula": "H2", "share_of_atoms": 0.125}], "energy_above_that_mixture_meV_per_atom": 3}, "notes_on_the_results": {"notes": ["Through its 12 H, Am shares edges with 6 Am and 6 Ir. Through its 6 H, Ir shares edges with 6 Am.", "The formation energy is relative to distorted double hcp Am (antiferromagnetic in r²SCAN, unlike the real metal), fcc Ir and H₂ molecules.", "The relaxed crystal is itself among the listed phases, one built by analogy with a form of SmIrH₆.", "Spin–orbit coupling's change in the states at the Fermi level is so large that it may come from a sharp peak in the density of states, and is then unreliable."]}, "run_times": {"relaxation_and_ground_state": ["r²SCAN single point, 5 runs (8 atoms, spin-polarised): from 13 s (5×5×5 k-mesh) to 48 s (11×11×11 k-mesh) on 4 vCPUs (Intel Xeon), summing to 2.4 min.", "r²SCAN single point, 6 runs (spin-polarised): from 9 s (16 atoms, 392 k-points, light settings) to 83 s (32 atoms, 363 k-points) on 16 vCPUs (Intel Xeon), summing to 4.2 min.", "r²SCAN relaxation, 2 runs (spin-polarised): 29 s (8 atoms, 8×8×8 k-mesh, 7 steps) and 2.6 min (16 atoms, 720 k-points, 8 steps) on 16 vCPUs (Intel Xeon).", "r²SCAN single point with band energies, 2 runs (8 atoms, 11×11×11 k-mesh, spin-polarised): 14 s (bands at 360 k-points) and 18 s (bands at 36 k-points) on 16 vCPUs (Intel Xeon).", "r²SCAN single point with band energies (8 atoms, 11×11×11 k-mesh, bands at 11 k-points, spin-polarised): 42 s on 4 vCPUs (Intel Xeon).", "r²SCAN single point with density of states (8 atoms, 7×7×7 k-mesh, 14×14×14 k-mesh for the density of states, spin-polarised): 10 s on 16 vCPUs (Intel Xeon).", "r²SCAN+SOC single point with density of states (8 atoms, 7×7×7 k-mesh, 14×14×14 k-mesh for the density of states): 55 s on 16 vCPUs (Intel Xeon).", "Together these used 2.6 vCPU-hours."]}}